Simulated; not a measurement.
{"formula": "CdZnTe2", "space_group": "P-4m2", "property": "orbital make-up of the electronic states", "method": {"name": "r²SCAN+rVV10, with Löwdin's projections of the states", "program": "our DFT code", "known_error": "In our tests on 61 crystals, our DFT code and VASP agreed within 0.05 eV on a centre and 1 point on a share nine times in ten, but another choice of orbitals often changes a share by 10 to 60% of itself, and typically moves a centre by 0.1 eV, or by 0.3 for an early metal's d and 0.7 for a metal's p."}, "notes": ["Our DFT code projects the states on free atoms' orbitals, made orthogonal by Löwdin's method, and our own script averages over energy, so counts and shares are approximate.", "A shell's centre is the mean energy of the middle 80% of its filled states, over all its element's atoms, and its marks are the means around their 10% and 90% points. Its count includes its share of the bonds, so a formally empty shell has one too.", "In our tests against measurement (in arXiv:1505.05245 and arXiv:2007.11150), r²SCAN put the d states of Zn and Cd 1.6 to 3.2 eV too high.", "Energies are from the valence-band top, and states are counted down to −17 eV. A shell may have gaps between its marks, so its centre is a mean and needn't be a level. Weight in a distant band can pull a mark far out, and the centre too.", "The shares of the highest filled and the lowest empty state are means over any states that are degenerate with them. Those within 0.3 eV can differ, since a flatter band nearby can outweigh that state.", "These states are calculated without spin–orbit coupling, which would split Te 5p.", "The remaining notes are on the crystal's structure and ground state.", "The gap in r²SCAN+rVV10 is typically 20 to 30% too narrow, by our tests.", "With spin–orbit coupling a gap in r²SCAN+rVV10 is usually too narrow, so it needn't be nearer the real one than the gap without."], "caution": "Some of these results are doubtful; see the notes after them.", "values": {"filled_shells": {"Cd 4d": {"electrons_per_atom": 10.0, "centre_eV": -8.41, "lower_mark_eV": -8.6, "upper_mark_eV": -8.2}, "Zn 3d": {"electrons_per_atom": 10.0, "centre_eV": -6.86, "lower_mark_eV": -7.0, "upper_mark_eV": -6.7}, "Te 5s": {"electrons_per_atom": 1.9, "centre_eV": -11.02, "lower_mark_eV": -11.5, "upper_mark_eV": -7.7}, "Te 5p": {"electrons_per_atom": 5.1, "centre_eV": -2.26, "lower_mark_eV": -4.8, "upper_mark_eV": -0.8}}, "shares_within_0.3_eV_of_the_valence_band_top_percent": {"Te 5p": 92, "Cd 4d": 2, "Zn 3d": 2, "the rest": 3}, "shares_within_0.3_eV_of_the_conduction_band_bottom_percent": {"Te 5s": 27, "Te 5p": 9, "the rest": 65}, "shares_of_the_highest_filled_state_percent": {"Te 5p": 94, "Cd 4d": 2, "Zn 3d": 2, "the rest": 2}, "shares_of_the_lowest_empty_state_percent": {"Te 5s": 31, "the rest": 69}}, "structure": {"cell": {"a": 4.436, "c": 6.346}, "sites": [["Cd", "1a", 0, 0, 0], ["Zn", "1c", 0.5, 0.5, 0.5], ["Te", "2g", 0, 0.5, 0.2705]], "relaxed_in": "r²SCAN+rVV10", "starting_structure": "a calculated one from the Open Quantum Materials Database"}, "ground_state": {"method": "r²SCAN+rVV10", "program": "our DFT code", "energy_above_hull_meV_per_atom": 12, "magnetic_order": "none"}, "notes_on_the_results": {"notes": ["At the conduction-band bottom the band is so light that few k-points lie near it, so the shares within 0.3 eV of it may be off by 10 points.", "The rest of the states lies in shells that aren't named, such as most elements' outer s, or in no orbital, as between the atoms. At the conduction-band bottom it is so large that the named shells are a poor description. Most metals' empty p shells aren't projected on, so their neighbours' counts and shares take in part of that weight.", "The remaining notes are on the crystal's structure and ground state.", "Another structure of this formula, one from the Materials Project in space group I-42d, lies 8 meV per atom below the crystal."]}, "run_times": {"this_property": ["Our DFT code, r²SCAN+rVV10 single point with density of states (4 atoms, 144 k-points, 1,521-point k-mesh for the density of states): 17 s on 4 vCPUs (AMD EPYC)."]}}